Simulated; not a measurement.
{"series": "P on C's site in different crystals, at a charge of +1, as a scatterer of heat", "what_changes": "the host, in order of its own conductivity", "about": "These values are gathered from the members' own records, and the series may have further members that aren't given here. A pair of members is compared in the methods that have both. The methods disagree on it if two put it in opposite orders, each by more than any stated margin, and it's otherwise too close to tell if one is within that margin. Signs are counted likewise. A percentage is null where the mean size is within the margin. Agreement between methods doesn't show that they're right.", "quantities": [{"quantity": "the thermal resistivity that 1e20 defects per cm³ add at 300 K, in m K/kW", "methods_and_checks": ["Each value is from VASP's force constants in that method, our T-matrix for one defect, and phono3py's Boltzmann equation, with our own sum over the three lowest branches. HSE06 and PBEsol take part of their force constants from r²SCAN, so the three aren't independent. Scattering by free carriers is left out, and for dopants that give them the measured added resistivity is typically four times r²SCAN's. For other impurities r²SCAN's is typically off by a factor of 1.6, either way. Both missed our pass mark of 1.5. Defects nearly always lower the conductivity, so the tally of signs says little here."], "members": [{"member": "4H-SiC", "note": "It's at 2a (0, 0, 0.1874).", "r²SCAN": 1.2, "HSE06": 1.21, "PBEsol": 1.34}, {"member": "3C-SiC", "r²SCAN": 1.21, "HSE06": 1.23, "PBEsol": 1.39}], "agreement": {"all methods": {"on_each_member's_sign": {"agree": 2, "disagree": 0}, "on_each_pair's_order": {"agree": 1, "disagree": 0}}, "HSE06 against r²SCAN": {"on_each_member's_sign": {"agree": 2, "disagree": 0}, "on_each_pair's_order": {"agree": 1, "disagree": 0}, "mean_difference": 0.015, "mean_absolute_difference_as_percent_of_the_mean_size": 1.2, "mean_absolute_difference_in_changes_between_members_as_percent_of_their_mean_size": 100.0}, "PBEsol against r²SCAN": {"on_each_member's_sign": {"agree": 2, "disagree": 0}, "on_each_pair's_order": {"agree": 1, "disagree": 0}, "mean_difference": 0.16, "mean_absolute_difference_as_percent_of_the_mean_size": 13.3, "mean_absolute_difference_in_changes_between_members_as_percent_of_their_mean_size": 400.0}}}, {"quantity": "the fall in the conductivity, as a mean over directions, at 300 K with 1e20 defects per cm³, in per cent", "methods_and_checks": ["Each value is from VASP's force constants in that method, our T-matrix for one defect, and phono3py's Boltzmann equation, with our own sum over the three lowest branches. HSE06 and PBEsol take part of their force constants from r²SCAN, so the three aren't independent. Scattering by free carriers is left out, and for dopants that give them the measured added resistivity is typically four times r²SCAN's. For other impurities r²SCAN's is typically off by a factor of 1.6, either way. Both missed our pass mark of 1.5. Defects nearly always lower the conductivity, so the tally of signs says little here."], "members": [{"member": "4H-SiC", "note": "It's at 2a (0, 0, 0.1874).", "r²SCAN": 33.1, "HSE06": 35.4, "PBEsol": 35.8}, {"member": "3C-SiC", "r²SCAN": 36.7, "HSE06": 39.0, "PBEsol": 39.1}], "agreement": {"margin": 1.0, "all methods": {"on_each_member's_sign": {"agree": 2, "disagree": 0}, "on_each_pair's_order": {"agree": 1, "disagree": 0}}, "HSE06 against r²SCAN": {"on_each_member's_sign": {"agree": 2, "disagree": 0}, "on_each_pair's_order": {"agree": 1, "disagree": 0}, "mean_difference": 2.3, "mean_absolute_difference_as_percent_of_the_mean_size": 6.6, "mean_absolute_difference_in_changes_between_members_as_percent_of_their_mean_size": 0.0}, "PBEsol against r²SCAN": {"on_each_member's_sign": {"agree": 2, "disagree": 0}, "on_each_pair's_order": {"agree": 1, "disagree": 0}, "mean_difference": 2.55, "mean_absolute_difference_as_percent_of_the_mean_size": 7.3, "mean_absolute_difference_in_changes_between_members_as_percent_of_their_mean_size": 8.3}}}, {"quantity": "the guest's mean stiffness against being moved alone, as a change in per cent from that of the atom that it replaces", "methods_and_checks": ["Each value is from VASP's force constants in that method, our T-matrix for one defect, and phono3py's Boltzmann equation, with our own sum over the three lowest branches. HSE06 and PBEsol take part of their force constants from r²SCAN, so the three aren't independent. Scattering by free carriers is left out, and for dopants that give them the measured added resistivity is typically four times r²SCAN's. For other impurities r²SCAN's is typically off by a factor of 1.6, either way. Both missed our pass mark of 1.5."], "members": [{"member": "4H-SiC", "note": "It's at 2a (0, 0, 0.1874).", "r²SCAN": 5.0, "HSE06": 3.0, "PBEsol": 2.0}, {"member": "3C-SiC", "r²SCAN": 5.0, "HSE06": 3.0, "PBEsol": 1.0}], "agreement": {"margin": 2.0, "all methods": {"on_each_member's_sign": {"agree": 0, "disagree": 0, "too_close_to_tell": 2}, "on_each_pair's_order": {"agree": 0, "disagree": 0, "too_close_to_tell": 1}}, "HSE06 against r²SCAN": {"on_each_member's_sign": {"agree": 2, "disagree": 0}, "on_each_pair's_order": {"agree": 0, "disagree": 0, "too_close_to_tell": 1}, "mean_difference": -2.0, "mean_absolute_difference_as_percent_of_the_mean_size": 40.0, "mean_absolute_difference_in_changes_between_members_as_percent_of_their_mean_size": null}, "PBEsol against r²SCAN": {"on_each_member's_sign": {"agree": 0, "disagree": 0, "too_close_to_tell": 2}, "on_each_pair's_order": {"agree": 0, "disagree": 0, "too_close_to_tell": 1}, "mean_difference": -3.5, "mean_absolute_difference_as_percent_of_the_mean_size": 70.0, "mean_absolute_difference_in_changes_between_members_as_percent_of_their_mean_size": null}}}]}